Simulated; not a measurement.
{"property": "capture of carriers at a defect's level", "host": "β-Ga₂O₃", "formula": "Ga2O3", "space_group": "C2/m", "defect": "C on a site of O next to Fe on a site of Ga", "symbol": "C_O–Fe_Ga", "level": "(+2/+1)", "lies_on": "site 2 of Ga's 2 kinds (6 O at a mean 2.00 Å in the crystal) and site 3 of O's 3 kinds (3 Ga at a mean 1.87 Å in the crystal)", "method": "Every value is calculated by DFT, and not measured, in our plane-wave PAW DFT code. Each is under its method's name: the screened hybrid HSE06; DD-r²SCAN, which is r²SCAN with a share of 1/ε∞ = 0.265 of unscreened exact exchange; the middle-range hybrid HISS; or plain r²SCAN, whose gap is too narrow. The cell has 170 sites, on r²SCAN's lattice, with one mean-value k-point and smooth cutoffs centred on 510 eV (HSE06 and HISS) and 540 eV (DD-r²SCAN and r²SCAN). Each charge's start came from a search of many sites, shapes and spins in r²SCAN and HSE06, on an earlier build. HSE06 relaxed those starts. To find two states that a downhill path joins, one charge's structure is then given the other charge and relaxed. Each method relaxed both states at those spins, and followed each along the line through the minima, with closed shells kept unpolarised. Lower electronic states were searched for at both minima's structures, and not at the other points. The points take a looser SCF tolerance than the default, which moved a test's energy by under 0.2 meV. Where the carrier leaves its orbital on the defect, the difference of the two curves is extended as a straight line. Levels have Kumagai and Oba's correction (Phys. Rev. B 89, 195205), and count from that method's own band edges. The ions beyond the cell are added, as a second vibration that a point charge displaces, to the relaxation energies, Huang–Rhys factors, light, barriers and cross-sections. Cross-sections follow Alkauskas, Yan and Van de Walle (Phys. Rev. B 90, 075202), on each method's anharmonic curves. All take HSE06's electron–phonon coupling with the bands within 26 meV of the edge, uncorrected for the cell's charge, and a point charge's Sommerfeld factor at HSE06's harmonic mean mass. That analysis is by our own code. There is no spin–orbit coupling, dispersion term, vibrational entropy or narrowing of the gap by vibrations.", "lab_check": {"result": "This kind missed most of the marks that were set before it was compared with measurements. Only its levels passed. The figures are HSE06's, mostly for Si, Ge and GaN, and no gate oxide or silicon nitride was checked.", "levels": "Passed in HSE06 and DD-r²SCAN, and missed in the other two. 55 of 57 were found, and missed by 0.13 eV on average (10% of the gap), and by up to 0.67. DD-r²SCAN's missed by 0.13, HISS's by 0.18 and r²SCAN's by 0.28. Differences within a host missed by 0.14 eV, which is 90% of their mean size, though those over 0.2 eV had the right sign in 93% of pairs. The only three in oxides (Ga₂O₃ and ZnO) were all about 0.4 eV too shallow (34 to 71% of their depth). HSE06's gaps of GaN and AlN are 8% too narrow, and the other hybrids' 5 to 16% too wide. Oxides' gaps may be further off.", "relaxation_energies": "Missed. 20 were too large by 0.17 eV on average (53% of the measured mean), as an offset and not a factor, and the other hybrids' were larger still. In GaN about 0.07 eV of that comes from how the measured ones are defined. Changes within a host were good to 28%, and those over 0.1 eV had the right sign in 96% of pairs. Ten phonon energies were 37% too low, largely as they leave out the ions beyond the cell.", "light": "Missed. All 16 energies were too low, by 0.45 eV on average (17%; DD-r²SCAN's missed by 12% and HISS's by 11%) and by up to 1.3 in ZnO, though changes over 0.2 eV within a host all had the right sign. Ten widths in GaN were within 11% on average, but their order was unreliable.", "cross_sections": "Missed badly. 30 of 44 got a value. The 16 that release under three times their relaxation energy were off by a median factor of 10, and by up to 10⁵. The other 14 were off by a median factor of about 6,000, and by up to 10¹⁰ or more, nearly all too low, as were all 7 at attractive centres.", "barriers": "Missed. The cross-sections' own had a value for only 11, which missed by 0.02 eV on average, or as much as their size. Of the 16 classical barriers on the curves, 8 were under 0.1 eV, and the rest were 0.12 to 2.3 eV. So a high barrier or a small cross-section here doesn't show that the real capture is slow."}, "known_error": "A random sample, of 69 levels of 25 defects, was repeated in HSE06 in a cell about twice as large, at one k-point. In gaps over 2 eV the levels moved by 0.3% of the gap on average, the relaxation energies by 1.5% of their mean and the barriers by 5% of theirs. In narrower gaps those were 1.3%, 7% and 27%, the last mostly in a few cases. Cross-sections typically moved under twofold, but at worst by over 10⁵ (in Ge). By the later, fuller set of those repeats, about one in nine distances between the minima, and one in seven Huang–Rhys factors, moved by 10% or more. Searching 26 crossings in all coordinates changed their barriers by about 20% of their mean, and lowered 5 by over 0.1 eV. In a small cell, VASP's HSE06 repeated 172 sums of the two relaxation energies to 0.3% of their mean in the wider gaps, and to 0.5% in the narrower. In one more it ended in another electronic state, and was 55% higher. A barrier that rests on an extended curve is rough. Searching 61 defects again, with three times the random moves, found a lower state at 7 of their 183 stable charges (4%).", "definitions": "Q is the mass-weighted distance along the straight line from the higher charge's minimum (x = 0) to the lower's (x = 1). A charge's relaxation energy is its energy at the other's structure above its own minimum. Its phonon energy is from the cell's curvature along Q about that minimum, and its Huang–Rhys factor counts the phonons in its relaxation. A barrier on the curves is the least classical energy at which the two states meet, with the carrier at its band's edge. Tunnelling or a crossing off the line can make a real activation energy far lower, and a repulsive centre's field adds to it. Marcus's is (released − λ)²/4λ, for the mean relaxation energy λ, where the two are within twofold. A capture is inverted if it releases more than the final charge's relaxation energy. Light's energies are vertical ones, between the level and that band's edge. They're given where they lie in the gap and both charges keep the carrier on the defect, and don't show that it glows. A width is at half height, for a Gaussian. It takes one vibration along the line for all those in the cell, and so is narrower than they would give wherever soft and stiff ones both take part. A cross-section is for direct capture by many phonons alone, into one final structure, and is the coefficient over √(3kT/m), with the density-of-states mass. It leaves out capture through excited or hydrogen-like states, other vibrations, Auger capture and light, so a real one can be far larger. The carrier is taken to be in its band, though many oxides trap holes by themselves. A host's atom between the sites, with an empty site beside it, has sometimes just swung aside by about 1 Å, with its bonds whole. A small v is a vacancy.", "notes_with_values_in_HSE06_unless_they_name_another_method": ["In this host HSE06 traps a hole with no defect, about 0.24 eV from its band's edge. So a defect binds one only by as much as its level is deeper than that.", "Some of these results are doubtful; see the notes after them."], "band_gap_eV": {"HSE06": 4.21, "DD-r²SCAN": 5.54, "HISS": 5.39, "r²SCAN": 3.02}, "level_above_valence_band_eV": {"HSE06": 3.61, "DD-r²SCAN": 4.26, "HISS": 4.29, "r²SCAN": 2.76}, "distance_between_the_minima_u½Å": {"HSE06": 3.44, "DD-r²SCAN": 3.13, "HISS": 3.16, "r²SCAN": 3.12}, "longest_move_of_an_atom_Å": {"HSE06": 0.22, "DD-r²SCAN": 0.2, "HISS": 0.2, "r²SCAN": 0.21}, "part_of_each_relaxation_energy_from_ions_beyond_the_cell_eV": 0.3, "states": [{"charge": 2, "net_spin_μB": 3, "structure_in_HSE06": "One C lies between the sites, with 3 O at 1.33 to 1.35 Å and 1 Fe at 1.95 Å. A 3-fold site of O is empty, 2.70 Å from the C and 1.22 Å from the Fe. Those two atoms are 1.95 Å apart.", "relaxation_energy_eV": {"HSE06": 1.22, "DD-r²SCAN": 1.3, "HISS": 1.33, "r²SCAN": 1.04}, "phonon_energy_meV": {"HSE06": 25, "DD-r²SCAN": 28, "HISS": 28, "r²SCAN": 26}, "Huang_Rhys_factor": {"HSE06": 40.0, "DD-r²SCAN": 40.0, "HISS": 40.0, "r²SCAN": 33.0}}, {"charge": 1, "net_spin_μB": 4, "structure_in_HSE06": "One C lies 0.80 Å from a 6-fold site of Ga, with 3 O at 1.43 Å and 1 Fe at 1.97 Å. One Fe lies between the sites, with 1 C at 1.97 Å, 5 O at 2.13 to 2.74 Å and 2 Ga at 2.50 Å. A 3-fold site of O is empty, 2.53 Å from the C and 1.18 Å from the Fe. Those two atoms are 1.97 Å apart.", "relaxation_is_a_rough_one_from_an_extended_curve_in": "HSE06, DD-r²SCAN and r²SCAN", "relaxation_energy_eV": {"HSE06": 1.33, "DD-r²SCAN": 1.35, "HISS": 1.36, "r²SCAN": 1.07}, "phonon_energy_meV": {"HSE06": 31, "DD-r²SCAN": 34, "HISS": 34, "r²SCAN": 28}, "Huang_Rhys_factor": {"HSE06": 37.0, "DD-r²SCAN": 35.0, "HISS": 35.0, "r²SCAN": 31.0}}], "electron_capture": {"reaction": "C_O–Fe_Ga(+2) + e⁻ → C_O–Fe_Ga(+1)", "centre": "attractive", "energy_released_eV": {"HSE06": 0.59, "DD-r²SCAN": 1.28, "HISS": 1.1, "r²SCAN": 0.26}, "barrier_rests_on_an_extended_curve_in": "HSE06, DD-r²SCAN and r²SCAN", "barrier_on_the_curves_eV": {"DD-r²SCAN": 0.0, "HISS": 0.02}, "Marcus's_barrier_eV": {"HSE06": 0.09, "DD-r²SCAN": 0.0, "HISS": 0.01, "r²SCAN": 0.15}, "absorbed_light_that_frees_the_carrier_eV": {"HSE06": 1.82, "DD-r²SCAN": 2.58, "HISS": 2.43, "r²SCAN": 1.3}, "doubts_on_the_cross_section": "A value over 1.6e-13 cm² passes what s-wave scattering allows at 300 K, so it only shows that the capture is very fast.", "direct_multiphonon_cross_section_at_300_K_cm²": {"HSE06": 1.2e-14, "DD-r²SCAN": 4.8e-13, "HISS": 3e-13, "r²SCAN": 1.2e-15}, "its_range_among_the_hybrids_in_decades": 1.6, "in_HSE06": {"coupling_eV_per_u½Å": 0.057, "coupling_taken_at": "C_O–Fe_Ga(+1)", "Sommerfeld_factor_at_300_K": 15.0, "coefficient_at_300_K_cm³_per_s": 2.6e-07, "cross_section_cm²": {"150 K": 4.4e-15, "450 K": 1.7e-14}, "its_activation_energy_near_300_K_eV": 0.03}}, "hole_capture": {"reaction": "C_O–Fe_Ga(+1) + h⁺ → C_O–Fe_Ga(+2)", "centre": "repulsive", "energy_released_eV": {"HSE06": 3.61, "DD-r²SCAN": 4.26, "HISS": 4.29, "r²SCAN": 2.76}, "barrier_on_the_curves_eV": {"DD-r²SCAN": "not found, as too few points count", "HISS": "not found, as too few points count"}, "Marcus's_barrier_eV": {"HSE06": 1.07, "DD-r²SCAN": 1.62, "HISS": 1.61, "r²SCAN": 0.69}, "emitted_light_eV": {"HSE06": 2.39, "DD-r²SCAN": 2.96, "HISS": 2.96, "r²SCAN": 1.72}, "its_width_at_0_K_eV": {"HSE06": 0.5, "DD-r²SCAN": 0.53, "HISS": 0.54, "r²SCAN": 0.48}, "doubts_on_the_cross_section": "A point charge overstates the repulsion of so heavy or weakly screened a carrier.", "direct_multiphonon_cross_section_at_300_K_cm²": {"HSE06": "under 1e-24", "r²SCAN": "under 1e-24"}, "in_HSE06": {"coupling_eV_per_u½Å": 0.0087, "coupling_taken_at": "C_O–Fe_Ga(+1)", "Sommerfeld_factor_at_300_K": 1.4e-05}}, "agreement_between_methods": {"the_level_lies": {"in the gap's upper half": "HSE06, DD-r²SCAN, HISS and r²SCAN"}, "the_lower_barrier_on_the_curves_is": {"the electron's": "HSE06 and r²SCAN"}, "the_electron's_capture_is": {"not inverted": "HSE06, DD-r²SCAN, HISS and r²SCAN"}, "the_hole's_capture_is": {"inverted": "HSE06, DD-r²SCAN, HISS and r²SCAN"}, "range_of_λ_among_the_hybrids_as_percent_of_its_mean": 5}, "atoms_in_HSE06": {"orbital_that_takes_the_carrier": "By Löwdin's projections at x = 0.5 and one k-point, which can make like atoms differ, it has 37% on C1 (mostly p), 13% on Fe1 (mostly d), 8% on O2 (mostly p) and 8% on O3 (mostly p), and 4% on the half of the atoms that is furthest from the defect.", "bonds_and_near_distances_that_change_most_Å_from_+2_to_+1": ["O2–Fe1 2.376 → 2.741", "O3–Fe1 2.432 → 2.745", "O6–Fe1 2.403 → 2.192", "C1–O1 1.334 → 1.425", "O2–C1 1.344 → 1.426", "O3–C1 1.346 → 1.427"], "columns": "atom | place at x = 0, in Å from the defect's middle | move to x = 1, in Å | moments at x = 0 and 1, in μB | Bader charges likewise", "nearest_atoms": ["C1 | 1.45 -0.02 -0.45 | -0.15 0.02 0.13 | -0.16 0.12 | 1.83 1.19", "Fe1 | -0.22 0.01 0.56 | -0.17 -0.01 0.14 | 3.17 3.53 | 1.02 1.04", "O1 | 2.50 -0.01 0.38 | -0.05 0.01 0.14 | -0.05 0.01 | -1.28 -1.25", "O2 | 1.12 1.14 -1.04 | 0.20 0.07 -0.02 | -0.03 0.04 | -1.25 -1.24", "Ga1 | -2.17 -1.33 -0.39 | -0.03 0.00 -0.01 | 0.00 0.00 | 1.42 1.40", "Ga2 | -2.17 1.35 -0.39 | -0.02 0.00 -0.01 | -0.01 0.00 | 1.41 1.39", "O4 | 0.47 1.60 1.67 | -0.02 0.07 0.05 | 0.04 0.06 | -1.33 -1.34", "O5 | 0.48 -1.58 1.66 | -0.02 -0.09 0.06 | 0.04 0.06 | -1.33 -1.34", "O6 | -1.69 0.01 2.46 | 0.03 -0.01 0.03 | 0.03 0.05 | -1.35 -1.36"]}, "curves_in_HSE06": {"columns": "x | Q in u½Å | the cell's energy in eV above its own minimum, of C_O–Fe_Ga(+2) | of C_O–Fe_Ga(+1). Brackets mark a point that the curve leaves out, as one charge's electrons are changing their state there or before it, and a dash one that wasn't obtained.", "points": ["-1.42 | -4.89 | 2.631 | (3.349)", "-1.10 | -3.78 | 1.437 | (2.160)", "-0.77 | -2.65 | 0.641 | (1.368)", "-0.40 | -1.37 | 0.154 | (0.878)", "0.00 | 0.00 | 0.000 | (0.687)", "0.25 | 0.86 | 0.056 | (0.556)", "0.50 | 1.72 | 0.223 | 0.289", "0.75 | 2.58 | 0.511 | 0.079", "1.00 | 3.44 | 0.927 | 0.000", "1.34 | 4.61 | 1.707 | 0.166", "1.64 | 5.65 | 2.597 | 0.609", "1.96 | 6.75 | 3.728 | 1.397", "2.31 | 7.94 | (5.174) | 2.589"]}, "host_crystal": {"primitive_cell_Å": ["0.0000 3.0398 0.0000", "-1.3888 0.0000 5.6410", "6.1283 -1.5199 0.0022"], "supercell_matrix": [[-2, -2, -1], [-4, 1, 0], [1, -1, -2]], "nearest_image_Å": 12.6, "means_over_directions_in_r²SCAN": {"optical_permittivity": 3.78, "static_permittivity": 11.0, "mean_longitudinal_optical_phonon_meV": 80}, "masses_of_one_band_and_valley_in_HSE06": {"electron": {"density_of_states": 0.27, "harmonic_mean": 0.27}, "hole": {"density_of_states": 3.7, "harmonic_mean": 3.6}}}, "notes_on_the_results": {"notes_with_values_in_HSE06_unless_they_name_another_method": ["In C_O–Fe_Ga(+2), C has left its site.", "C_O–Fe_Ga(+2) is never the lowest charge (a negative U), by at least 0.10 eV: +3 and +1 are equal at 2.45 eV from the valence band's edge.", "This C_O–Fe_Ga(+1) lies 1.26 eV above the lowest that was found at that charge, and so is metastable. The level between the two charges' lowest states is at 2.35 eV from the valence band's edge.", "In C_O–Fe_Ga(+1), Fe has left its site."]}, "run_times": ["HSE06 relaxation and search for lower electronic states in our DFT code, 4 runs (170 atoms): 28 to 66 s each on one H100.", "HSE06 in our DFT code: both charges' relaxations, the points of both curves, and the searches for lower electronic states (170 atoms): 389 s on one H100.", "HSE06 relaxation of the perfect supercell, and band edges in the primitive cell, in our DFT code (170 atoms): 19 s on one H200.", "HSE06 electron–phonon couplings with the band edges in our DFT code (170 atoms): 134 s on one H100.", "DD-r²SCAN in our DFT code: both charges' relaxations, the points of both curves, and the searches for lower electronic states (170 atoms): 474 s on one H100.", "DD-r²SCAN relaxation of the perfect supercell, and band edges in the primitive cell, in our DFT code (170 atoms): 17 s on one H200.", "HISS in our DFT code: both charges' relaxations, the points of both curves, and the searches for lower electronic states (170 atoms): 487 s on one H100.", "HISS relaxation of the perfect supercell, and band edges in the primitive cell, in our DFT code (170 atoms): 51 s on one H200.", "r²SCAN in our DFT code: both charges' relaxations, the points of both curves, and the searches for lower electronic states (170 atoms): 1,623 s on 32 vCPUs (Intel Xeon 6975P-C).", "r²SCAN relaxation of the perfect supercell, and band edges in the primitive cell, in our DFT code (170 atoms): 20 s on 32 vCPUs (AMD EPYC)."]}